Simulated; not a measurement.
{"formula": "InSe", "space_group": "R3m", "property": "a dopant's or impurity's charge states, levels and formation energy", "of": {"defect": "Br on Se's site", "site": ["Se", "3a", 0, 0, 0.2832]}, "series": ["Guests on Se's site in InSe (R3m)", "Br on Se's site in different crystals"], "results": {"r²SCAN+rVV10": {"method": {"name": "r²SCAN+rVV10 supercell at one k-point, searched from several starting structures in PBEsol, corrected for its size, and set against HSE06's band edges, with the energies of the states that are stable or nearly so from a larger supercell of 128 atoms at four k-points", "program": "VASP 6.6.1 for the supercells and the alignment of the band edges, and our DFT code for the host's permittivities, gap in HSE06 and competing phases, with our own scripts for the search, the relaxations and the size correction", "known_error": "As it's run here, 16 levels of single donors were 0.12 eV from measured ones on average, or 39% of their mean depth. It gave no value for 4 more, which may be the harder ones. The tests of the method as it's run here weren't blind: the calculation, and our rules for which values count, were refined after results on those cases had been seen, though nothing was fitted to them. With earlier builds and no larger supercell, a blind test missed our pass mark on 20 donors, whose depths were 0.15 eV from measured ones on average (75% of the mean depth). Formation energies were checked only for 8 interstitial 3d metals in Si, and were 0.43 eV (16%) from measured ones on average, and mostly too low.", "formation_energies": "They are VASP's, all lowered by 0.01 eV, which is our DFT code's difference from it on single points at a charge of +1, each with its own elements. That is because VASP's PAW files here are lighter."}, "values": {"host_band_gap_in_HSE06_eV": 1.16, "stable_charges": [1, 0], "transition_levels": [{"charges": "+1/0", "rests_on": "a hydrogen-like model with r²SCAN's band mass", "above_valence_band_eV": 1.14, "below_conduction_band_eV": 0.02, "kind": "shallow donor"}], "formation_energy_with_fermi_level_at_valence_band_top_eV": {"+1": -0.01, "0": 1.12, "-1": 2.48}, "formation_energy_with_fermi_level_in_mid_gap_eV": 0.56, "growth_for_these_energies": {"favours_the_defect": "most", "chemical_potentials_from_elements_at_0_K_eV": {"Br": -1.27, "Se": -1.1}, "in_equilibrium_with": ["solid InBr from the Materials Project"]}}, "bader_charges": {"method": "Bader's partition of r²SCAN+rVV10's density in our DFT code, on VASP's structures and spins, in units of e. They are usually much smaller than formal charges.", "by_the_cell's_charge": {"+1": {"guest": -0.56, "atom_that_it_replaces": -0.77, "nearest_neighbours": [{"element": "In", "count": 3, "mean_charge": 0.77, "in_the_perfect_crystal": 0.77}]}}}, "second_code": {"method": "Our DFT code repeated the stable states in r²SCAN+rVV10 as single points on VASP's structures and spins, with its own PAW files and its own energies of the elements. It then searched each for a lower electronic state, with the spin free and the atoms held. The structures, the band edges, any change in a larger supercell and any hydrogen-like estimate are taken from the first calculation, so those aren't checked.", "formation_energy_from_the_elements_in_mid_gap": {"VASP_eV": 0.41, "dft_eV": 0.39, "difference_as_percent": -3.7}, "search_by_charge": {"+1": "It found no state more than 0.05 eV lower."}}}, "HSE06": {"method": {"name": "HSE06 supercell at one k-point, with the atoms relaxed from where r²SCAN+rVV10 left them after a search in PBEsol, and corrected for its size, with r²SCAN+rVV10's changes of energy in a larger supercell of 128 atoms at four k-points", "program": "Our DFT code, after the semilocal runs in VASP 6.6.1, with our own scripts for the search, the relaxations and the size correction", "known_error": "As it's run here, 19 levels of single donors were 0.10 eV from measured ones on average, or 32% of their mean depth. It gave no value for 1 more, which may be the harder ones. The tests of the method as it's run here weren't blind: the calculation, and our rules for which values count, were refined after results on those cases had been seen, though nothing was fitted to them. With an earlier build of VASP, no larger supercell and the atoms held, a blind test missed our pass mark on 20 donors, whose depths were 0.13 eV from measured ones on average (59% of the mean depth)."}, "values": {"host_band_gap_eV": 1.15, "stable_charges": [1, 0], "transition_levels": [{"charges": "+1/0", "rests_on": "a hydrogen-like model with r²SCAN's band mass", "above_valence_band_eV": 1.13, "below_conduction_band_eV": 0.02, "kind": "shallow donor"}]}}, "DD-RSH-CAM": {"method": {"name": "DD-RSH-CAM supercell at one k-point, with the atoms relaxed from where r²SCAN+rVV10 left them after a search in PBEsol, and corrected for its size, with r²SCAN+rVV10's changes of energy in a larger supercell of 128 atoms at four k-points", "program": "Our DFT code, after the semilocal runs in VASP 6.6.1, with our own scripts for the search, the relaxations and the size correction", "known_error": "As it's run here, 20 levels of single donors were 0.15 eV from measured ones on average, or 50% of their mean depth, and mostly too deep. The tests of the method as it's run here weren't blind: the calculation, and our rules for which values count, were refined after results on those cases had been seen, though nothing was fitted to them. With an earlier build of VASP, no larger supercell and the atoms held, a blind test missed our pass mark on 17 donors, whose depths were 0.19 eV from measured ones on average (79% of the mean depth)."}, "values": {"host_band_gap_eV": 1.45, "stable_charges": [1, 0], "transition_levels": [{"charges": "+1/0", "rests_on": "a hydrogen-like model with r²SCAN's band mass", "above_valence_band_eV": 1.43, "below_conduction_band_eV": 0.02, "kind": "shallow donor"}]}}}, "agreement": "The functionals r²SCAN+rVV10, HSE06 and DD-RSH-CAM agree that this defect can turn positive (a donor level), and that it is stable at a charge of +1 and 0. A level counts here however deep it is, and needn't dope the crystal. The one level that can be compared is (+1/0): r²SCAN+rVV10, HSE06 and DD-RSH-CAM make it shallow by the same hydrogen-like model, and differ by 1% of the gap. These results aren't independent: the hybrids start from r²SCAN+rVV10's structures and spins, or from each other's, and try no other charge, and r²SCAN+rVV10 takes HSE06's band edges.", "formation_energy_from_the_elements_in_mid_gap": {"about": "The guest comes from its element at 0 K, and any atom that it replaces returns to its own, so no compound limits their chemical potentials. The Fermi level is in the middle of HSE06's gap, and each method has its own lowest charge there. The elements have r²SCAN's structures and magnetic orders in each method, but for weak moments and moves worth under 0.05 eV, and any change that r²SCAN found in a larger supercell is added in each. Unless it's noted otherwise, the r²SCAN and rev-vdW-DF2 values are VASP's, shifted by our DFT code's difference from it on single points in r²SCAN. The HSE06 value comes from the same code and supercells as its levels, with no dispersion forces. The rev-vdW-DF2 value comes from single points in VASP on r²SCAN's structures and spins, at each charge within 0.5 eV of the lowest in r²SCAN. HSE06's and rev-vdW-DF2's formation energies haven't been checked against measurements.", "r²SCAN+rVV10": {"program": "VASP, shifted towards our DFT code", "charge": 1, "energy_eV": 0.39}, "HSE06": {"program": "our DFT code", "charge": 1, "energy_eV": 0.4, "by_charge_with_fermi_level_at_valence_band_top_eV": {"+1": -0.17}}, "rev-vdW-DF2": {"program": "VASP, shifted towards our DFT code", "charge": 1, "energy_eV": 0.34}, "agreement": {"on_the_sign": "they agree", "spread_eV": 0.06, "spread_as_percent_of_the_mean_size": 16}}, "explaining_quantities": {"about": "These are for the first supercell, and the charges that came out stable, except those whose energy is only an estimate. Each functional relaxes from the last one's structure, and stops once it's predicted to gain under 8 meV more (16 in r²SCAN, after its first step), so distances may be a few hundredths of an Å off its own minimum, or still the last one's. One k-point can split bonds that should be equal, by as much as 6% for a soft centre in a narrow gap, and so a splitting of that size doesn't show a real distortion. A guest's move off its site may be false too. Orbitals are Kohn–Sham ones at the supercell's one k-point, which misses the band edges, and count from that functional's own valence-band top with no correction for the cell's charge, so they aren't transition levels. The nearest atoms needn't all be bonded.", "host_band_edges_on_r²SCAN+rVV10's_structure_with_the_mean_potentials_aligned": {"r²SCAN+rVV10": {"valence_band_top_eV": 0.0, "conduction_band_bottom_eV": 0.79}, "HSE06": {"valence_band_top_eV": -0.2, "conduction_band_bottom_eV": 0.96}}, "host_static_permittivity_in_r²SCAN_principal_values": [7.6, 10.7, 10.7], "r²SCAN+rVV10": {"moments_and_shares": "within VASP's atomic spheres", "nearest_atoms_of_the_replaced_atom_Å": {"In": [2.65, 2.65, 2.65]}, "by_charge": {"+1": {"no_atom_moved_in_this_functional": true, "nearest_atoms_Å": {"In": [2.8, 2.81, 2.82]}, "guest_off_its_site_Å": 0.21, "largest_move_of_a_host_atom_Å": 0.27, "the_cell's_moment_μB": 0, "highest_filled_orbital": {"eV": -0.21, "percent_on_the_guest": 1}, "lowest_empty_orbital": {"eV": 1.52, "percent_on_the_guest": 4}}}}, "HSE06": {"moments_and_shares": "Hirshfeld's and Voronoi's, in our DFT code", "nearest_atoms_of_the_replaced_atom_Å": {"In": [2.64, 2.64, 2.64]}, "by_charge": {"+1": {"no_atom_moved_in_this_functional": true, "nearest_atoms_Å": {"In": [2.8, 2.81, 2.81]}, "guest_off_its_site_Å": 0.21, "largest_move_of_a_host_atom_Å": 0.27, "the_cell's_moment_μB": 0, "highest_filled_orbital": {"eV": -0.23, "percent_on_the_guest": 1}, "lowest_empty_orbital": {"eV": 1.93, "percent_on_the_guest": 4}}}}, "DD-RSH-CAM": {"moments_and_shares": "Hirshfeld's and Voronoi's, in our DFT code", "nearest_atoms_of_the_replaced_atom_Å": {"In": [2.64, 2.64, 2.64]}, "by_charge": {"+1": {"no_atom_moved_in_this_functional": true, "nearest_atoms_Å": {"In": [2.8, 2.81, 2.81]}, "guest_off_its_site_Å": 0.21, "largest_move_of_a_host_atom_Å": 0.27, "the_cell's_moment_μB": 0, "highest_filled_orbital": {"eV": -0.26, "percent_on_the_guest": 1}, "lowest_empty_orbital": {"eV": 2.2, "percent_on_the_guest": 7}}}}}, "structure": {"host": {"relaxed_in": "r²SCAN+rVV10", "relaxed_by": "our DFT code", "cell": {"a": 4.019, "c": 25.252}, "sites": [["In", "3a", 0, 0, 0], ["In", "3a", 0, 0, 0.1103], ["Se", "3a", 0, 0, 0.2832], ["Se", "3a", 0, 0, 0.4938]], "starting_structure": "a calculated one from the Materials Project"}, "defect_in_r²SCAN+rVV10": {"supercell_vectors_Å": [[-8.038, 2.32, -8.417], [-2.01, -8.122, -8.417], [-10.048, 1.16, 8.417]], "the_16_nearest_atoms_from_the_guest_by_charge_Å": {"+1": [["In", -2.22, 1.26, 1.17], ["In", 2.22, 1.28, 1.17], ["In", -0.01, -2.56, 1.18], ["Se", 0.0, 2.3, -3.29], ["Se", -2.01, 3.47, -0.23], ["Se", 2.01, -3.48, -0.22], ["Se", 2.01, 3.48, -0.23], ["Se", 4.02, -0.01, -0.22], ["Se", 2.01, -1.16, -3.29], ["Se", -2.0, -1.17, -3.3], ["Se", -4.02, -0.02, -0.23], ["Se", -2.02, -3.49, -0.22], ["In", 0.0, -0.01, -4.58], ["In", -2.03, 1.16, 3.95], ["In", 2.03, 1.16, 3.95], ["In", -0.01, -2.35, 3.95]]}}}, "notes": {"on all the methods": ["Charges from +1 to −1 were calculated, in a supercell of 48 atoms whose images lie 11.9 Å apart. There, at one mean-value k-point, away from Γ, VASP relaxed 46 defect structures with PBEsol, and then, with r²SCAN+rVV10, the best at each charge that the defect held. A relaxation stops, often at its first step in the second functional, once it is predicted to gain under 4 meV more in the first or 8 meV in the second (16 after its first step), and that gain is counted. One that runs out of steps may have up to 50 meV left. The size correction (after Kumagai and Oba) uses a static permittivity of 7.6 to 10.7 by axis. Of the structures in PBEsol, 20 began from random distortions on the reported site, at charges of +1, 0 and −1. Where PBEsol left other forms near the best there, the lowest few were relaxed in r²SCAN+rVV10 too. Last, four in PBEsol began from the best structure of a nearby charge. That stage, with its finds carried to nearby charges, lowered the first supercell's own state by 0.06 eV at −1. Each of two sites of Se had its own search through the charges. The numbers here are for the site Se1, on which the defect costs least in r²SCAN+rVV10, to within 0.05 eV, at a charge of +1.", "The levels on the other site are only for information, and are from r²SCAN+rVV10's energies in the first supercell, counted from HSE06's valence-band top. On Se2 it costs 0.01 eV more in mid-gap, and has (+1/0) shallow, about 0.019 eV from the conduction-band bottom by a hydrogen-like model.", "Only the nearest neighbours are listed, so longer bonds may be left out.", "An element's sites are numbered in the order in which the structure lists them.", "Every value leaves out spin–orbit coupling, which in r²SCAN+rVV10 narrows the host's gap by 0.02 eV (3%).", "The host was relaxed with its symmetry kept. On a coarser k-mesh that both codes took, VASP's gap with the supercell's PAW files differs from our DFT code's in HSE06 by −0.017 eV (−1.5%), and in DD-RSH-CAM by −0.008 eV (−0.5%).", "DD-RSH-CAM's share of exact exchange comes from the electronic permittivity in r²SCAN, and wasn't made self-consistent. Fitted to the screening in the random-phase approximation on r²SCAN's bands, its inverse range is 1.18 Å⁻¹.", "The search can still miss a lower structure. In 91 settled defects of a random sample, twelve further random starting structures at each charge that they held lowered the least energy at some Fermi level by over 0.1 eV in 11, in r²SCAN's first supercell. The median of those falls was 0.4 eV (17% of the gap), and the largest 1.9 eV. Counting unstable charges too, 27 of 424 states fell by over 0.1 eV. This record's values include no such further random structures.", "At a charge of −1, the stage with random starts replaced the search's earlier state, for a gain of under 0.5 eV. That earlier state didn't go on to any larger supercell or hybrid, where it could be the lower. ", "To scale any error here, 0.1 eV is 8.7% of this crystal's gap in HSE06. The tests and other runs of ours that the methods' notes cite mostly used earlier builds of the programs."], "on r²SCAN+rVV10": ["Aligned by the mean electrostatic potential, HSE06's valence-band top lies 0.20 eV below r²SCAN+rVV10's, and its conduction-band bottom 0.17 eV above r²SCAN+rVV10's, whose gap is 0.79 eV with the supercell's settings. Unless it is said below, a deep level stays put while those edges move, so its depth changes by that edge's shift.", "With r²SCAN+rVV10, VASP also relaxed the states that are stable or nearly so in a larger supercell, of 128 atoms whose images lie 16.1 Å apart, and corrected them likewise. That changed their energies by +0.06 eV at +1, +0.03 eV at 0 and +0.08 eV at −1. In that cell they and the perfect crystal were last relaxed with four k-points in place of one, which by itself changed their energies by up to 0.01 eV. The results include those changes, while the structures are the first cell's. Any other charge takes the change of the nearest one that was repeated. Counting from the valence-band top, the first cell alone gave (+1/0) shallow, about 0.019 eV from the conduction-band bottom by a hydrogen-like model.", "The level (+1/0) is shallow: no deeper state of its electron was found by a search that began in PBEsol, and a hydrogen-like model with a calculated band mass of 0.13 free-electron masses binds it by roughly 0.019 eV. No negative state was found to be stable in the gap (though the crossing (+1/−1) lies only 0.09 eV inside the conduction band).", "At a charge of +1, it has 3 In at 2.81 Å, where Se had 3 In at 2.64 Å.", "At a charge of −1 it or the atoms near it can rearrange, but the best such structure that was found misses being stable by 0.21 eV where it comes nearest: it has 3 In at 2.64 to 3.10 Å, where Se had 3 In at 2.64 Å, and lies 0.8 Å off the site.", "Br₂ is taken as no richer than at 1000 K and 1 bar, and all else is at 0 K. With the Fermi level less than 0.01 eV above the valence-band top its energy is below zero, so it would form until it had pushed the Fermi level back.", "The chemical potentials rest on energies at 0 K in r²SCAN+rVV10, by our DFT code, of the elements, the host and any competing phases, each relaxed within its symmetry and searched for lower magnetic states in small cells. Those phases were picked from lists of known and predicted crystals by earlier calculations and learned potentials' estimates, so one may have been missed. Unmeasured cells that seem to be only the host with a little of the guest weren't counted.", "The formation energy depends only on the difference between the two chemical potentials, and other pairs may give the same."], "on HSE06": ["Our DFT code then relaxed the perfect cell and three of the defect's structures in HSE06, on the same lattice but without dispersion forces. The perfect cell's atoms moved by up to 0.02 Å, which gained 0.04 eV, and the defect's structures were given the same moves beforehand. The valence-band top and the gap of 1.15 eV are HSE06's by our DFT code for the crystal's own cell, whose atoms were relaxed likewise, but on a k-mesh and with its symmetry kept. That narrowed the gap by 0.01 eV.", "At each structure's end our DFT code searched for a lower electronic state, with the net spin free. The atoms were held in that search, so it can miss a state that is lower only once they have moved. For the states that count it found none more than 0.03 eV lower.", "With r²SCAN+rVV10, VASP also relaxed the states that are stable or nearly so in a larger supercell, of 128 atoms whose images lie 16.1 Å apart, and corrected them likewise. That changed their energies by +0.06 eV at +1, +0.03 eV at 0 and +0.08 eV at −1. In that cell they and the perfect crystal were last relaxed with four k-points in place of one, which by itself changed their energies by up to 0.01 eV. HSE06 wasn't run in that cell, and its energies at those charges are given the same changes. Any other charge takes the change of the nearest one that was repeated.", "As the Fermi level rises through the gap, the defect's charge goes from +1 to 0. (+1/0) is shallow: no deeper state of its electron was found, and a hydrogen-like model with a calculated band mass of 0.13 free-electron masses binds it by roughly 0.019 eV. No negative state was found to be stable in the gap (though the crossing (+1/−1) lies only 0.17 eV inside the conduction band).", "Counting from the valence-band top, the study from r²SCAN+rVV10's energies, in HSE06's gap of 1.16 eV on r²SCAN's structure, has (+1/0) shallow, about 0.019 eV from the conduction-band bottom by a hydrogen-like model.", "At a charge of +1, it has 3 In at 2.80 Å, where Se had 3 In at 2.63 Å.", "At a charge of −1 it can rearrange, but the best such structure that was found misses being stable by 0.37 eV where it comes nearest: it has 3 In at 2.62 to 3.13 Å, where Se had 3 In at 2.63 Å, and lies 0.9 Å off the site.", "The defect's own relaxation in HSE06 gained 0.00 eV at +1, 0.01 eV at 0 and 0.01 eV at −1.", "A shallow level's depth isn't the hybrid's own, since the model takes the mass and permittivity that the study in r²SCAN used."], "on DD-RSH-CAM": ["Our DFT code then relaxed the perfect cell and three of the defect's structures in DD-RSH-CAM, on the same lattice but without dispersion forces. The perfect cell's atoms moved by up to 0.01 Å, which gained 0.04 eV, and the defect's structures were given the same moves beforehand. The valence-band top and the gap of 1.45 eV are DD-RSH-CAM's by our DFT code for the crystal's own cell, whose atoms were relaxed likewise, but on a k-mesh and with its symmetry kept. That narrowed the gap by 0.03 eV. DD-RSH-CAM's share of exact exchange falls from 100% at short range to 14% at long range, which is the inverse of the crystal's electronic permittivity, and is half way between at 0.4 Å.", "At each structure's end our DFT code searched for a lower electronic state, with the net spin free. The atoms were held in that search, so it can miss a state that is lower only once they have moved. For the states that count it found none more than 0.03 eV lower.", "With r²SCAN+rVV10, VASP also relaxed the states that are stable or nearly so in a larger supercell, of 128 atoms whose images lie 16.1 Å apart, and corrected them likewise. That changed their energies by +0.06 eV at +1, +0.03 eV at 0 and +0.08 eV at −1. In that cell they and the perfect crystal were last relaxed with four k-points in place of one, which by itself changed their energies by up to 0.01 eV. DD-RSH-CAM wasn't run in that cell, and its energies at those charges are given the same changes. Any other charge takes the change of the nearest one that was repeated.", "As the Fermi level rises through the gap, the defect's charge goes from +1 to 0. (+1/0) is shallow: no deeper state of its electron was found, and a hydrogen-like model with a calculated band mass of 0.13 free-electron masses binds it by roughly 0.019 eV. No negative state was found to be stable in the gap (though −1 misses by only 0.03 eV).", "Counting from the valence-band top, the study from r²SCAN+rVV10's energies, in HSE06's gap of 1.2 eV, has (+1/0) shallow, about 0.019 eV from the conduction-band bottom by a hydrogen-like model.", "At a charge of +1, it has 3 In at 2.81 Å, where Se had 3 In at 2.63 Å.", "At a charge of −1 it can rearrange, but the best such structure that was found misses being stable by 0.03 eV where it comes nearest: it has 3 In at 2.61 to 3.12 Å, where Se had 3 In at 2.63 Å, and lies 0.9 Å off the site.", "The defect's own relaxation in DD-RSH-CAM gained 0.00 eV at +1, 0.01 eV at 0 and 0.01 eV at −1.", "A shallow level's depth isn't the hybrid's own, since the model takes the mass and permittivity that the study in r²SCAN used."]}, "run_times": ["HSE06 single point, with a search for lower states, in our DFT code (48 atoms): 154 s on 8 vCPUs (AMD EPYC).", "HSE06 relaxation, with a search for lower states, in our DFT code, 4 runs (48 atoms): 122 to 548 s each on 8 vCPUs (AMD EPYC, Intel Xeon).", "HSE06 band edges of the host in our DFT code (4 atoms): 7 s on 16 vCPUs (AMD EPYC).", "HSE06 relaxation of the host's own cell in our DFT code (4 atoms): 19 s on 8 vCPUs (Intel Xeon).", "HSE06 band edges of the host in our DFT code (4 atoms): 14 s on 8 vCPUs (Intel Xeon).", "DD-RSH-CAM single point, with a search for lower states, in our DFT code (48 atoms): 212 s on 8 vCPUs (AMD EPYC).", "DD-RSH-CAM relaxation, with a search for lower states, in our DFT code, 4 runs (48 atoms): 170 to 1,003 s each on 8 vCPUs (AMD EPYC, Intel Xeon).", "DD-RSH-CAM band edges of the host in our DFT code (4 atoms): 10 s on 16 vCPUs (AMD EPYC).", "DD-RSH-CAM relaxation of the host's own cell in our DFT code (4 atoms): 23 s on 8 vCPUs (Intel Xeon).", "DD-RSH-CAM band edges of the host in our DFT code (4 atoms): 13 s on 8 vCPUs (AMD EPYC).", "HSE06 single point of a reference in our DFT code, 2 runs (3 to 4 atoms): 9 to 17 s each on 8 vCPUs (AMD EPYC).", "r²SCAN+rVV10 single point, with a search for lower states, in our DFT code, 2 runs (48 atoms): 53 to 70 s each on 8 vCPUs (AMD EPYC, Intel Xeon).", "r²SCAN+rVV10 single point of a reference in our DFT code, 2 runs (3 to 4 atoms): 3 s each on 8 vCPUs (AMD EPYC)."]}